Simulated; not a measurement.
{"formula": "Tl3AsSe3", "space_group": "R3m", "property": "the elastic constants, and the bulk, shear and Young's moduli, in a hybrid", "method": {"name": "small strains in a hybrid, starting from the crystal as relaxed in HSEsol", "program": "dft", "run_in": "HSEsol", "as_run": ["The DFT code strained the relaxed crystal in HSEsol. Its stresses are corrected for a coarse k-mesh by runs of r²SCAN."], "by_quantity": ["elastic constant C₁₁, elastic constant C₁₂, elastic constant C₁₃, elastic constant C₃₃, elastic constant C₄₄, elastic constant C₆₆: HSEsol; from a calculation that gave no moduli"], "in_general": "The crystal is strained slightly along each independent direction, in the hybrid that relaxed it and its own magnetic order. Each cell's atoms are relaxed on a coarse k-mesh, and r²SCAN's change of stress on a fine one corrects for that, except in a magnetic or correlated insulator, or where a strain nearly closes r²SCAN's gap. The moduli are Hill's means at 0 K. The DFT code relaxes the crystal and each strained cell's atoms, and gives the stresses. Our own scripts combine them and fit the constants."}, "notes": ["The DFT code strained the relaxed crystal in HSEsol. Its stresses are corrected for a coarse k-mesh by runs of r²SCAN."], "structure": {"cell": {"a": 9.882, "c": 7.045}, "sites": [["Tl", "9b", 0.1303, 0.8697, 0], ["As", "3a", 0, 0, 0.5917], ["Se", "9b", 0.1252, 0.8748, 0.4446]], "relaxed_in": "HSEsol", "starting_structure": "a calculated one from the Materials Project"}, "values": {"bulk_modulus_in_GPa": null, "shear_modulus_in_GPa": null, "Young's_modulus_in_GPa": null}, "notes_on_the_results": {"notes": ["Elastic constants in GPa (atoms relaxed under strains of about 1%, x along a and y in the plane of a and b): C₁₁ = 24.4, C₁₂ = 21.7, C₁₃ = 19.2, C₃₃ = 28.6, C₄₄ = 5.1, C₁₄ = 6.1.", "The crystal is mechanically unstable, and has no moduli: a strain in the proportions ε₅ = −0.7, ε₆ = 1 lowers its energy."], "on_the_method": {"caveats": ["The crystal is mechanically unstable, and has no moduli: a strain in the proportions ε₅ = −0.7, ε₆ = 1 lowers its energy."]}}, "run_times": {"this_calculation": ["r²SCAN relaxation in a fixed cell for the elastic constants, 5 runs (7 atoms, 7×7×7 k-mesh): from 28 s (6 steps) to 93 s (12 steps) on 16 vCPUs (AMD EPYC), summing to 5.0 min.", "HSEsol relaxation in a fixed cell for the elastic constants, 4 runs (7 atoms, 54 k-points): from 6.1 min (7 steps) to 37 min (10 steps) on 16 vCPUs, summing to 70 min.", "r²SCAN single point for the elastic constants, 8 runs (7 atoms): from 8 s (54 k-points) to 43 s (7×7×7 k-mesh) on 4 vCPUs, summing to 2.8 min.", "Together these used 20 vCPU-hours."]}}